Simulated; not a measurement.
{"formula": "ZrRh5Al4", "space_group": "P4/mmm", "property": "relaxed structure and formation energy", "method": {"name": "r²SCAN", "program": "dft", "known_error": "On alloys and other crystals with few anions or none in our tests, it missed measured formation enthalpies by 0.05 eV per atom and volumes by 1.5% on average. Its competing phases and elements may have used any of our builds. Put on one zero, their energies agreed within 0.13 meV per atom in nine of ten, but about one magnetic run in fifty ended in another state."}, "notes": ["A learned potential took the relaxation's first steps, and DFT finished it. No distortion of lower symmetry was looked for, except any that an order of spins or orbitals brings, so the crystal may be unstable against one.", "The hull is built from a list of measured and predicted phases of these elements, in the same method. Most of those were relaxed by a learned potential and then loosely by DFT, which in a few left the potential's cell as it was.", "In our tests the cohesive energies of 22 transition metals missed by 0.4 eV per atom on average, and a compound carries its elements' errors in proportion.", "The states at the Fermi level are averaged over about 0.1 eV.", "A label such as Rh1 counts that element's sites, in the structure's order.", "The formation energy is relative to ω-Zr (lower in r²SCAN than its usual form), fcc Rh and fcc Al.", "Our list of phases has no other structure of this formula, so none was compared."], "values": {"formation_energy_eV_per_atom": -1.095, "energy_above_hull_meV_per_atom": 23, "cohesive_energy_eV_per_atom": 5.82, "band_gap_eV": 0.0, "states_at_fermi_level_per_eV_per_atom": 0.28, "unenhanced_sommerfeld_coefficient_mJ_per_K2_per_mol_of_atoms": 0.65, "density_g_per_cm3": 8.43, "volume_Å3_per_atom": 14.05, "magnetic_order": "none", "dimensions_of_bonding": 3, "is_polar": false, "nearest_neighbours_Å": {"Rh–Al": 2.55, "Zr–Rh": 2.88}, "neighbours": {"Zr": "8 Rh at 2.88 Å and 4 Zr at 2.97 Å [cuboctahedron]", "Rh1": "8 Al at 2.59 Å and 6 Rh (4 at 2.97 and 2 at 2.98 Å)", "Rh2": "4 Al at 2.55 Å, 4 Zr at 2.88 Å and 5 Rh (4 at 2.97 and 1 at 3.03 Å)", "Rh3": "8 Al (4 at 2.56 and 4 at 2.62 Å) and 6 Rh (4 at 2.97, 1 at 2.98 and 1 at 3.03 Å)", "Al1": "8 Rh (4 at 2.55 and 4 at 2.62 Å) and 5 Al (4 at 2.97 and 1 at 3.04 Å)", "Al2": "8 Rh (4 at 2.56 and 4 at 2.59 Å) and 6 Al (4 at 2.97, 1 at 3.02 and 1 at 3.04 Å)"}, "shortest_distances_of_other_pairs_Å": {"Zr–Al": 3.42}, "lowest_mixture_of_other_formulas": [{"formula": "RhAl", "space_group": "Pm-3m", "share_of_atoms": 0.6, "formation_energy_eV_per_atom": -1.167, "structure_is_from": "the Materials Project"}, {"formula": "Rh2ZrAl", "space_group": "I4/mmm", "share_of_atoms": 0.4, "formation_energy_eV_per_atom": -1.044, "structure_is_from": "OQMD"}], "energy_above_that_mixture_meV_per_atom": 23}, "structure": {"cell": {"a": 2.968, "c": 15.953}, "sites": [["Zr", "1a", 0, 0, 0], ["Rh", "1d", 0.5, 0.5, 0.5], ["Rh", "2h", 0.5, 0.5, 0.1236], ["Rh", "2h", 0.5, 0.5, 0.3133], ["Al", "2g", 0, 0, 0.2145], ["Al", "2g", 0, 0, 0.4054]], "relaxed_in": "r²SCAN", "before_relaxation": {"source": "a calculated one from the Alexandria database", "space_group": "P4/mmm", "cell": {"a": 2.986, "c": 16.129}, "sites": [["Zr", "1a", 0, 0, 0], ["Rh", "1d", 0.5, 0.5, 0.5], ["Rh", "2h", 0.5, 0.5, 0.1238], ["Rh", "2h", 0.5, 0.5, 0.3132], ["Al", "2g", 0, 0, 0.2143], ["Al", "2g", 0, 0, 0.4053]]}}, "notes_on_the_results": {"notes": ["The relaxed crystal is itself among the listed phases, one from Alexandria.", "No lower state came from starting with parallel or opposed spins."]}, "run_times": {"relaxation_and_ground_state": ["The learned potential PET-MAD, first guess at the structure, which DFT may not use (10 atoms): 21 s on 4 vCPUs (AMD EPYC).", "r²SCAN single point, 8 runs (10 atoms): from 7 s (392 k-points, light settings) to 16 s (507 k-points, spin-polarised, light settings) on 4 vCPUs (AMD EPYC), summing to 92 s.", "r²SCAN single point, 4 runs (20 atoms, spin-polarised, light settings): from 11 s (196 k-points) to 18 s (200 k-points) on 16 vCPUs (AMD EPYC), summing to 56 s.", "r²SCAN relaxation (10 atoms, 324 k-points, 5 steps): 7 s on 16 vCPUs (AMD EPYC).", "r²SCAN single point with band energies (10 atoms, 507 k-points, bands at 169 k-points): 8 s on 16 vCPUs (AMD EPYC).", "Together these used 26 vCPU-minutes."]}}